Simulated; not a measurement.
{"formula": "LaPdPt2Al2", "space_group": "P-3m1", "property": "electric field gradients and quadrupole couplings", "method": {"name": "r²SCAN", "program": "dft", "known_error": "These runs use's own PAW data, which differ from the ground state's."}, "notes": ["The gradients are for atoms at rest. Vzz is the tensor's principal value of largest size. A coupling is the size of eQVzz/h, for the isotope's tabulated quadrupole moment Q (Stone, IAEA, INDC(NDS)-0833, 2021).", "Spin–orbit coupling is left out, which can move the gradients at and beside Pt. In our tests it moved some heavy elements' by next to nothing, and Bi's in Bi₂Se₃ by over half.", "We haven't compared a gradient at Pt with measurement, so the known error doesn't cover it."], "caution": "Some of these results are doubtful; see the notes after them.", "structure": {"cell": {"a": 4.299, "c": 7.03}, "sites": [["La", "1a", 0, 0, 0], ["Pd", "1b", 0, 0, 0.5], ["Pt", "2d", "1/3", "2/3", 0.2821], ["Al", "2d", "1/3", "2/3", 0.6478]], "relaxed_in": "r²SCAN", "starting_structure": "a calculated one from the Alexandria database"}, "values": {"sites": {"La": {"Vzz_1e21_V_per_m2": -11.7, "asymmetry": 0.0, "isotope": "139La", "quadrupole_coupling_size_MHz": 58.1, "highest_NQR_line_MHz": 12.5}, "Pd": {"Vzz_1e21_V_per_m2": null}, "Pt": {"Vzz_1e21_V_per_m2": 12.5, "asymmetry": 0.0, "Vzz_axis": "along c (towards a neighbouring Al)"}, "Al": {"Vzz_1e21_V_per_m2": 2.3, "asymmetry": 0.0, "isotope": "27Al", "quadrupole_coupling_size_MHz": 8.14, "highest_NQR_line_MHz": 2.44}}}, "ground_state": {"method": "r²SCAN", "program": "dft", "energy_above_hull_meV_per_atom": 0, "magnetic_order": "none"}, "notes_on_the_results": {"notes": ["In 10²¹ V/m², Vzz comes out as +0.12 (asymmetry 0.00) at Pd. That isn't given as a value, since it changes much with the k-points.", "By Löwdin's projections in the DFT code, Pt's d orbitals hold 9.04 electrons, and dxy + dx²−y² − (dxz + dyz)/2 − dz² is −0.05, with z along the axis of Vzz. These counts move charge from anions to cations, so they compare only between sites with like neighbours, and to about 0.03 electron. A positive imbalance makes Vzz more positive, but uneven p orbitals, which aren't counted, often outweigh it.", "The gradient at Pt is what is left of large parts that cancel.", "At La and Al, a coarser mesh of k-points may change the gradient by up to a quarter, or by 0.04 × 10²¹ V/m² where it is small."]}, "run_times": {"this_property": ["r²SCAN single point with electric field gradients (6 atoms, 4,356 k-points): 33 s on 4 vCPUs (AMD EPYC).", "r²SCAN single point with electric field gradients on a coarser k-mesh as a check (6 atoms, 2,025 k-points): 53 s on 4 vCPUs (Intel Xeon).", "r²SCAN single point (6 atoms, 972 k-points): 16 s on 4 vCPUs (AMD EPYC).", "Together these used 6.8 vCPU-minutes."]}}